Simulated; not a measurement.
{"formula": "YbFeO3", "space_group": "Pnma", "property": "relaxed structure and ground state", "method": {"name": "BLYP", "program": "dft", "in_general": "The crystal is relaxed with density functional theory in a plane-wave PAW code, using BLYP, a GGA functional, with spin. DFT starts from a learned potential's guess (PET-MAD or PET-OMat) where that lies near the starting structure, and from the starting structure too where the guess goes far. A few collinear magnetic orders are tried wherever a moment survives, and the relaxation keeps the starting symmetry unless such an order lowers it. All this is at 0 K, for perfectly ordered crystals, without zero-point energy, spin–orbit coupling, a Hubbard U or long-range dispersion forces.", "caveats": ["The ground state's runs didn't search the filling of the open d or f shell, so a state of lower energy, perhaps with a gap, may have been missed."]}, "notes": ["Yb's 4f electrons are in the valence. Functionals often place such levels poorly, and we haven't tested BLYP on them."], "values": {"volume_Å3_per_atom": 11.55, "density_g_per_cm3": 7.97, "formation_energy_eV_per_atom": -2.232, "band_gap_eV": 0.0, "magnetic_order": "antiferromagnetic", "net_spin_moment_μB_per_formula_unit": 0.0, "largest_atomic_spin_moment_μB": 2.62}, "structure": {"cell": {"a": 5.863, "b": 7.428, "c": 5.302}, "sites": [["Yb", "4c", 0.0859, 0.25, 0.4853], ["Fe", "4a", 0, 0, 0], ["O", "4c", 0.4725, 0.25, 0.6015], ["O", "8d", 0.1691, 0.5496, 0.7085]], "relaxed_in": "BLYP", "starting_structure": "a measured one from the Crystallography Open Database", "before_relaxation": {"space_group": "Pnma", "cell": {"a": 5.557, "b": 7.57, "c": 5.233}, "sites": [["Yb", "4c", 0.0708, 0.25, 0.4806], ["Fe", "4a", 0, 0, 0], ["O", "4c", 0.4537, 0.25, 0.6169], ["O", "8d", 0.1923, 0.5599, 0.6886]]}}, "measured": ["Measured at an unlisted temperature: a = 5.557 Å, b = 7.570 Å and c = 5.233 Å (Marezio et al., Acta Crystallographica B 26, 2008, 1970; COD 2107089). The relaxed volume is 4.9% larger. In the measured cell, the relaxed fractional coordinates put every atom within 0.19 Å of its measured place."], "notes_on_the_results": {"notes": ["Relaxed YbFeO₃: space group Pnma, 20 atoms in the primitive cell, 11.55 Å³ per atom, 7.97 g/cm³", "Neighbours: Yb has 8 O at 2.29 to 2.57 Å [1 more O at 3.18 Å]. Fe has 6 O (2 at 1.87, 2 at 1.94 and 2 at 2.26 Å) [FeO₆ octahedron, uneven bonds]. O1 has 2 Fe at 1.94 Å (146° apart) and 2 Yb at 2.29 and 2.35 Å. O2 has 2 Fe at 1.87 and 2.26 Å and 3 Yb (1 at 2.35, 1 at 2.54 and 1 at 2.57 Å). The shortest Yb–Fe distance is 3.06 Å, Fe–Fe 3.71 Å and Yb–Yb 3.85 Å.", "Formation energy: −2.232 eV per atom, from fcc Yb (space group Fm-3m), ferromagnetic bcc Fe (space group Im-3m) and O₂ molecules.", "Magnetism: antiferromagnetic, with no net moment. Fe spins are parallel out to 3.71 Å, and opposed in half of the Fe–Fe pairs at 3.95 Å and in all at 5.30 Å. Yb spins are opposed in 1/4 of the Yb–Yb pairs at 3.85 Å and in half at 4.06 Å. The spins form (001) layers 2.7 Å apart, two up and two down. The pairs of Fe spins that O bridges at over 140° are Fe–O–Fe at 3.71 Å (146°), all parallel; and Fe–O–Fe at 3.95 Å (146°), half opposed. The moments within atomic spheres, whose radii are about 0.4 of each atom's shortest bond and so grow with it, are Yb ±0.53; Fe ±2.62; O1 ±0.12 and ±0.09; O2 ±0.15 and ±0.07 μB.", "This is the lowest state found from 27 collinear starts. On one structure close to the final one, rougher runs with fewer k-points give the states these energies in meV per Yb or Fe atom, by the share of pairs that are opposed: this order (none of Fe–Fe at 3.71 Å, half at 3.95 Å, none at 5.86 Å and none of Fe–Yb at 3.06 Å), −6.1; none of Fe–Fe at 3.71 Å, half at 3.95 Å, all at 5.86 Å and none of Fe–Yb at 3.06 Å, −2.6; none of Fe–Fe at 3.71 Å, all at 3.95 Å, none at 5.86 Å and all of Fe–Yb at 3.06 Å, −0.5; parallel, 0; all of Fe–Fe at 3.71 Å, all at 3.95 Å, none at 5.86 Å and half of Fe–Yb at 3.06 Å, +6.9. With each relaxed and with the full k-points, this state lies 6.6 meV per Yb or Fe atom below parallel spins. The list leaves out further states, from +9.7 up.", "This order shifts atoms by up to 0.04 Å, which is averaged out in the structure above. Before that averaging, Fe has 6 O (4 at 1.86 to 1.95 and 2 at 2.20 to 2.33 Å); half of Yb has 8 O at 2.28 to 2.57 Å and half has 8 O at 2.29 to 2.56 Å.", "Band gap (BLYP): none, so it is a metal. The density of states at the Fermi level, averaged over about 0.1 eV, is 1.44 per eV per atom."]}, "run_times": {"this_calculation": ["BLYP single point, 15 runs (20 atoms): from 13 s (90 k-points, light settings) to 10 min (72 k-points, spin-polarised, light settings) on 4 vCPUs, summing to 45 min.", "BLYP single point, 22 runs (spin-polarised): from 31 s (20 atoms, 90 k-points, light settings) to 4.5 min (40 atoms, 210 k-points) on 16 vCPUs, summing to 43 min.", "BLYP single point, 2 runs (spin-polarised): 6.8 min (20 atoms, 420 k-points) and 41 min (40 atoms, 210 k-points) on 32 vCPUs (AMD EPYC).", "BLYP relaxation, 8 runs (spin-polarised): from 2.2 min (20 atoms, 200 k-points, 8 steps) to 53 min (40 atoms, 96 k-points, 16 steps) on 16 vCPUs, summing to 2.3 h.", "BLYP single point, with its SCF unconverged, 4 runs (20 atoms, spin-polarised, light settings): from 3.0 min (90 k-points) to 7.0 min (72 k-points) on 4 vCPUs, summing to 19 min.", "BLYP single point, with its SCF unconverged (40 atoms, 210 k-points, spin-polarised): 15 min on 16 vCPUs (AMD EPYC).", "BLYP relaxation, with its SCF unconverged (20 atoms, 150 k-points, spin-polarised, 1 step): 3.3 min on 16 vCPUs (Intel Xeon).", "BLYP single point with band energies (40 atoms, 210 k-points, bands at 120 k-points, spin-polarised): 8.1 min on 16 vCPUs (AMD EPYC).", "Together these used 85 vCPU-hours."]}}